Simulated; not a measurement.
{"formula": "CoIr6Ga5", "space_group": "Immm", "property": "Mössbauer parameters", "of": {"nucleus": "193Ir"}, "method": {"name": "r²SCAN", "program": "dft", "known_error": "These runs use the DFT code's usual PAW data, as the ground state did."}, "notes": ["The hyperfine field rests on the calculated magnetic order, leaves out its orbital and dipolar parts, which can be as large, and isn't given as a value. It has hardly been tested at this nucleus, and may be several times off.", "Spin–orbit coupling is left out, which can move the gradients at and beside Ir. In our tests it moved some heavy elements' by next to nothing, and Bi's in Bi₂Se₃ by over half.", "The gradients are those of the magnetic state, whose order, uneven filling of the orbitals or slight distortion can give a site a gradient or an asymmetry that the structure's symmetry forbids.", "The remaining notes are on the crystal's structure and ground state.", "r²SCAN can give a metal moments that are too large, or that the real one lacks, and can choose the wrong order."], "caution": "Some of these results are doubtful; see the notes after them.", "structure": {"cell": {"a": 4.251, "b": 6.03, "c": 12.788}, "sites": [["Co", "2a", 0, 0, 0], ["Ir", "4h", 0, 0.2456, 0.5], ["Ir", "8l", 0, 0.252, 0.1683], ["Ga", "2d", 0.5, 0, 0.5], ["Ga", "4i", 0, 0, 0.3324], ["Ga", "4j", 0.5, 0, 0.1606]], "relaxed_in": "r²SCAN", "starting_structure": "a calculated one from the Alexandria database"}, "values": {"sites": {"Ir1": {"isomer_shift_mm_per_s": -1.04, "quadrupole_splitting_mm_per_s": 0.55, "Vzz_1e21_V_per_m2": 3.32, "asymmetry": 0.68, "Vzz_axis": "along c", "contact_hyperfine_field_T": null}, "Ir2": {"isomer_shift_mm_per_s": -1.17, "quadrupole_splitting_mm_per_s": -0.4, "Vzz_1e21_V_per_m2": -2.45, "asymmetry": 0.58, "Vzz_axis": "towards a neighbouring Ga", "contact_hyperfine_field_T": null}}, "mean_isomer_shift_mm_per_s": -1.13}, "ground_state": {"method": "r²SCAN", "program": "dft", "energy_above_hull_meV_per_atom": 0, "magnetic_order": "ferromagnetic"}, "notes_on_the_results": {"notes": ["The parameters are for atoms at rest. Velocities are for the γ ray of 73 keV. The splitting has the sign of eQVzz, for the ground level's tabulated quadrupole moment Q of +751 mb (Stone, IAEA, INDC(NDS)-0833, 2021). A site's number counts its element's sites in the structure's order.", "At Ir1 the calculation gives a contact hyperfine field of −40.1 T, counted as positive along the crystal's net spin moment.", "At Ir2, a coarser mesh of k-points changes the quadrupole splitting by 0.02 mm/s.", "At Ir2 the calculation gives a contact hyperfine field of −18.3 T, counted as positive along the crystal's net spin moment.", "By Löwdin's projections in the DFT code, Ir1's d orbitals hold 8.15 electrons, and dxy + dx²−y² − (dxz + dyz)/2 − dz² is +0.02, with z along the axis of Vzz; Ir2's d orbitals hold 8.15 electrons, and dxy + dx²−y² − (dxz + dyz)/2 − dz² is −0.01, with z along the axis of Vzz. These counts move charge from anions to cations, so they compare only between sites with like neighbours, and to about 0.03 electron. A positive imbalance makes Vzz more positive, but uneven p orbitals, which aren't counted, often outweigh it.", "The isomer shift is against Ir metal, from the density at the nucleus by a straight line that is fitted to the measured shifts of 7 sites. So few sites make the known error itself unsure, and five of them are complex ions, which we calculated in salts of our own choice."]}, "run_times": {"this_property": ["r²SCAN single point with electric field gradients (12 atoms, 1,125 k-points, spin-polarised): 44 s on 16 vCPUs (Intel Xeon).", "r²SCAN single point with electric field gradients on a coarser k-mesh as a check (12 atoms, 540 k-points, spin-polarised): 3.8 min on 4 vCPUs (Intel Xeon).", "r²SCAN single point (12 atoms, 540 k-points, spin-polarised): 50 s on 16 vCPUs (AMD EPYC).", "Together these used 40 vCPU-minutes."]}}